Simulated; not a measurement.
{"formula": "NaAgF4", "space_group": "I4/mcm", "property": "Bader charges", "method": {"name": "r²SCAN, with Bader's analysis of the density", "program": "our DFT code", "known_error": "In our tests on over 100 crystals, our DFT code's and VASP's mean charges of an element differed by 0.01 e in the median, and by about 0.3 e at most, in perchlorates, where our DFT code's match a calculation with all the electrons."}, "notes": ["A Bader charge is not an oxidation state: in a salt it's usually smaller, and in an alloy it also counts how the atoms share the space.", "Our own script averages the atoms' charges, and gives any maximum of the density on a bond between two like atoms of a non-metal or metalloid to those atoms.", "The remaining notes are on the crystal's structure and ground state.", "In our tests on oxides and fluorides of Cu or Ag that is beyond divalent, the gap in r²SCAN was typically 45 to 65% narrower than HSE06's, which may itself be too wide."], "structure": {"cell": {"a": 5.498, "c": 10.462}, "sites": [["Na", "4a", 0, 0, 0.25], ["Ag", "4d", 0, 0.5, 0], ["F", "16l", 0.1791, 0.6791, 0.1273]], "relaxed_in": "r²SCAN", "starting_structure": "a measured one from the Crystallography Open Database"}, "values": {"mean_charges_e": {"Na": 0.92, "Ag": 1.54, "F": -0.61}, "mean_basin_volumes_Å3": {"Na": 8.0, "Ag": 13.8, "F": 14.2}}, "ground_state": {"method": "r²SCAN", "program": "our DFT code", "energy_above_hull_meV_per_atom": 0, "magnetic_order": "none"}, "run_times": {"this_property": ["Our DFT code, r²SCAN single point with Bader charges (12 atoms, 245 k-points): 9 s on 4 vCPUs (AMD EPYC)."]}}